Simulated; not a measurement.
{"formula": "NiCu6Au", "space_group": "P4/mmm", "property": "orbital make-up of the electronic states", "method": {"name": "r²SCAN, with Löwdin's projections of the states", "program": "our DFT code", "known_error": "In our tests on 61 crystals, our DFT code and VASP agreed within 0.05 eV on a centre and 1 point on a share nine times in ten, but another choice of orbitals often changes a share by 10 to 60% of itself, and typically moves a centre by 0.1 eV, or by 0.3 for an early metal's d and 0.7 for a metal's p."}, "notes": ["Our DFT code projects the states on free atoms' orbitals, made orthogonal by Löwdin's method, and our own script averages over energy, so counts and shares are approximate.", "A shell's centre is the mean energy of the middle 80% of its filled states, over all its element's atoms, and its marks are the means around their 10% and 90% points. Its count includes its share of the bonds, so a formally empty shell has one too.", "Energies are from the Fermi level, and states are counted down to −12 eV. A shell may have gaps between its marks, so its centre is a mean and needn't be a level. Weight in a distant band can pull a mark far out, and the centre too.", "Densities of states are of both spins, and are converged to about 5%, except beside narrow peaks and in dips. Those at the Fermi level are averaged over about 0.1 eV, so beside a steep edge they take in its tail.", "These states are calculated without spin–orbit coupling, which would split Au 5d."], "caution": "Some of these results are doubtful; see the notes after them.", "values": {"filled_shells": {"Ni 3d": {"electrons_per_atom": 9.0, "centre_eV": -1.32, "lower_mark_eV": -3.5, "upper_mark_eV": -0.5}, "Cu 3d": {"electrons_per_atom": 9.8, "centre_eV": -2.75, "lower_mark_eV": -4.3, "upper_mark_eV": -1.5}, "Au 5d": {"electrons_per_atom": 9.7, "centre_eV": -5.21, "lower_mark_eV": -6.4, "upper_mark_eV": -2.3}}, "states_at_the_fermi_level_per_eV_per_atom": 0.27, "mean_states_per_eV_per_atom_in_ranges_from_the_fermi_level": {"−1.5 to 0 eV": 1.08, "−0.3 to 0 eV": 0.38, "0 to 0.3 eV": 0.23, "0 to 1.5 eV": 0.27}, "shares_at_the_fermi_level_percent": {"Cu 3d": 26, "Ni 3d": 22, "Au 5d": 2, "the rest": 50}, "states_at_the_fermi_level_per_eV_per_atom_of_its_element": {"Ni 3d": 0.47, "Cu 3d": 0.092, "Au 5d": 0.045}}, "structure": {"cell": {"a": 3.656, "c": 7.229}, "sites": [["Ni", "1a", 0, 0, 0], ["Cu", "1c", 0.5, 0.5, 0], ["Cu", "1d", 0.5, 0.5, 0.5], ["Cu", "4i", 0, 0.5, 0.2342], ["Au", "1b", 0, 0, 0.5]], "relaxed_in": "r²SCAN", "starting_structure": "a calculated one from the Alexandria database"}, "ground_state": {"method": "r²SCAN", "program": "our DFT code", "energy_above_hull_meV_per_atom": 13, "magnetic_order": "none"}, "notes_on_the_results": {"notes": ["Within 1.5 eV of the Fermi level the density of states, per eV and atom and averaged over about 0.1 eV, is highest (2.16) at −0.85 eV. It stays above half of that from −1.03 to −0.53 eV. Within 1.5 eV of the Fermi level it is lowest (0.21) at +0.30 eV.", "The rest of the states lies in shells that aren't named, such as most elements' outer s, or in no orbital, as between the atoms. At the Fermi level it is so large that the named shells are a poor description. Most metals' empty p shells aren't projected on, so their neighbours' counts and shares take in part of that weight."]}, "run_times": {"this_property": ["Our DFT code, r²SCAN single point with density of states (8 atoms, 500 k-points, 2,916-point k-mesh for the density of states): 33 s on 4 vCPUs (AMD EPYC)."]}}